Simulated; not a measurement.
{"title": "Infrared bands before and after a step. First ligand exchange, on hydroxylated monoclinic HfO₂(-111), with 2.3 terminal OH and 2.3 bridging OH per nm²: SiH₃(NSi₂H₆) binds at O–H and loses NSi₂H₆ as disilazane", "sort": "first ligand exchange", "process": "Steps of this sort occur in a precursor's half-cycle of atomic layer deposition. These molecules and this surface are one of many combinations that were calculated for comparison, and need not be a working process.", "equation": "O–H* + SiH₃(NSi₂H₆) → O–SiH₃* + disilazane", "notation": "A star marks what is bound to the surface. NSi₂H₆ is disilylamido.", "surface": "hydroxylated monoclinic HfO₂(-111), with 2.3 terminal OH and 2.3 bridging OH per nm²", "molecules": ["SiH₃(NSi₂H₆), trisilylamine (TSA)", "disilazane"], "series": [{"series": "on several surfaces: SiH₃(NSi₂H₆) binds at X–H and loses NSi₂H₆ as disilazane", "what_changes": "the surface", "here": "hydroxylated monoclinic HfO₂(-111), with 2.3 terminal OH and 2.3 bridging OH per nm²"}, {"series": "on hydroxylated monoclinic HfO₂(-111), with 2.3 terminal OH and 2.3 bridging OH per nm²: SiH₃L binds at O–H and loses L as HL", "what_changes": "the ligand L", "here": "NSi₂H₆"}], "method": {"structures": "The slab was cut from the bulk crystal, with 3 trilayers, of which the lowest is held. Water was split on it, at places that were sought with the learned potential PET-MAD and ranked in r²SCAN+rVV10. Its back has the same ending, which is held too. The cell has r²SCAN+rVV10's own lattice constants. A terminal OH can lean over to bridge two Hf at almost no change of energy, so an adsorbate can move it. On the like face of ZrO₂ every OH is bridging. A learned potential (or in a few steps a rule) proposed the step's product, and r²SCAN+rVV10 in our DFT code relaxed it and the surface before the step. Lower forms may exist. The periodic cell is 11.87 by 12.09 Å at 114°, with about 10 Å of vacuum along z. For this record each method relaxed all but the 45 held atoms again, in that same cell, by our quasi-Newton optimiser on VASP's forces, to 0.015 eV/Å unless a doubt says otherwise.", "dft": "Plane-wave PAW DFT in VASP 6.6.1, with a cutoff of 520 eV, the Γ point alone, Gaussian smearing of 0.01 eV, a dipole correction, and no spin unless a note says so. A value is r²SCAN+rVV10's unless it names another method.", "vibrations": "Each method's force constants are from central differences of its forces, at ±0.03 Å, or ±0.015 Å for an H on C, N, O, F or another H. Only the atoms whose positions are listed move: the added and the reacting groups, some other groups whose bond to H the step stretches, shortens or turns, and some of the atoms that hold them. The others are held in place, and atoms that a translation of the slab relates share their constants.", "bands": "A band gathers nearby modes with one assignment, and gives their summed intensity and their mean wavenumber, weighted by the intensities of r²SCAN+rVV10's modes. Another method's modes, and those with every moving H replaced by D, are matched by overlap, and left out where that is poor. Modes under 300 cm⁻¹ aren't given, nor the slab's own, nor most that are dark because like groups move out of phase. A band's coupling is the kinetic energy that the held neighbours would have as free masses, as a share of its own. It's stated from 4%, where the band is less sure, and the band is left out from 8%, or from 30% for a ligand's own motion. Some that are given still lie among the slab's own phonons, and would mix with them.", "assignments": "Our code makes the assignments, by each bond's share of the potential energy and the bends' kinetic energies. Shares are rough for bends, and for bonds in a ring or a bridge, so a name with a share under half is unsure too. “On” lists a group's bonded neighbours, and a dash says nothing of a bond's order. Symmetric and antisymmetric compare a bridge's bonds to like atoms, and otherwise the like bonds of the atom that is named first. A skeletal bend changes the directions of the named atom's bonds to heavy atoms. Its share is scaled down above 1100 cm⁻¹, where such motion is mostly recoil. A group is called hydrogen-bonded if its H points towards a C, N, O or F within 2.2 Å, and weakly so within 2.6 Å. Those limits are 2.3 and 2.9 Å for a heavier chalcogen or halogen, and 1.8 and 2.05 Å for a hydride. A force constant is the Cartesian one between the bond's two atoms, along the bond, and not a valence one.", "intensities": "An intensity is the usual double-harmonic one, per mole of cells, for only the named directions of the field. The normal one is from the slope of the whole cell's dipole, so it includes the slab's screening, and is that for a field in the vacuum. That slope is found from the forces in fields of ±0.1 V/Å in PBEsol, and otherwise from the displacements. The in-plane one sums both directions, from PBEsol's Born charges by perturbation theory, with no dipole correction. These are rough on so few k-points, and what their sum misses zero by is taken off the slab's own heavy atoms.", "anharmonicity": "“With anharmonicity” is an estimate for stretches of H, which takes each bond as a Morse oscillator whose exponent is from DFT's forces at ±0.06 Å, with one exponent for all of a carbon's H. It's rough for hydrogen-bonded groups."}, "known_errors": ["Against 27 measured bands of groups on oxides and nitrides, mostly as powders or films, r²SCAN+rVV10's wavenumbers (with anharmonicity for stretches of H, and otherwise harmonic) are a median 1.5% off, or 27 cm⁻¹, with 11 too high. 25 are within 6%, and the worst is 9% off. Of 24 differences of 20 cm⁻¹ or more between like bands, 19 have the right sign, and their median error is 60%. 2 more measured bands couldn't be matched with a calculated one. 1 hadn't finished, and couldn't turn the verdict. That missed our marks, which were a median of 2.5%, nine in ten within 6%, four signs in five, and differences to 50%.", "Intensities weren't checked on surfaces. In 21 measured bands of 8 small gases, r²SCAN+rVV10's are a median 18% off, and lie between 0.7 and 1.6 times the measured ones, which are themselves unsure by 10 to 20%.", "The former's intensities of over 10 km/mol changed by a median of under 1% (at most 87%).", "The former's intensities of over 10 km/mol changed by a median 3% (at most 25%).", "Wavenumbers are unscaled, and are for this one structure at rest, with its periodic images moving in phase. Overtones, Fermi resonances, line widths, temperature, other conformers and sites, and coupling to groups that are held are all left out."], "before_the_step": {"moving_atoms": "HfH₃O₄", "modes_given": "10 of 24", "bands": [{"assignment": "O–H stretch of OH on Hf", "at": "O121", "modes": 1, "harmonic_per_cm": {"r²SCAN+rVV10": 3809, "rev-vdW-DF2": 3684, "PBEsol": 3704}, "with_anharmonicity_per_cm": 3623, "harmonic_with_D_per_cm": 2772, "bond_Å": {"r²SCAN+rVV10": 0.961, "rev-vdW-DF2": 0.972, "PBEsol": 0.972}, "force_constant_eV_per_Å2": 49.7}, {"assignment": "O–H stretch of hydrogen-bonded OH on two Hf", "at": "O115 O116", "modes": 2, "harmonic_per_cm": {"r²SCAN+rVV10": 3110, "rev-vdW-DF2": 2947, "PBEsol": 2684}, "with_anharmonicity_per_cm": 2811, "harmonic_with_D_per_cm": 2269, "bond_Å": {"r²SCAN+rVV10": 0.997, "rev-vdW-DF2": 1.012, "PBEsol": 1.03}, "force_constant_eV_per_Å2": 34.0, "hydrogen_bond": "1.73 Å from H to O"}, {"assignment": "bend of OH on two Hf", "at": "O115 O116", "modes": 2, "harmonic_per_cm": {"r²SCAN+rVV10": 1084, "rev-vdW-DF2": 1075, "PBEsol": 1139}, "range_per_cm": [1081, 1089], "harmonic_with_D_per_cm": 786, "normal_intensity_km_per_mol": {"r²SCAN+rVV10": 2.0, "rev-vdW-DF2": 1.4, "PBEsol": 0.7}}, {"assignment": "bend of OH on two Hf", "at": "O115 O116", "modes": 2, "harmonic_per_cm": {"r²SCAN+rVV10": 936, "rev-vdW-DF2": 939, "PBEsol": 1015}, "range_per_cm": [923, 943], "harmonic_with_D_per_cm": 679}, {"assignment": "bend of OH on Hf", "at": "O121", "share_percent": 79, "modes": 1, "harmonic_per_cm": {"r²SCAN+rVV10": 693, "rev-vdW-DF2": 682, "PBEsol": 689}}, {"assignment": "torsion of OH on Hf", "at": "O121", "share_percent": 63, "mixed_with": "motion of the slab's own bonds (24%)", "coupling_percent": 5, "modes": 1, "harmonic_per_cm": {"r²SCAN+rVV10": 552, "rev-vdW-DF2": 544, "PBEsol": 553}}, {"assignment": "Hf–O stretch of OH on Hf", "at": "O121", "coupling_percent": 4, "modes": 1, "harmonic_per_cm": {"r²SCAN+rVV10": 540, "rev-vdW-DF2": 517, "PBEsol": 513}, "bond_Å": {"r²SCAN+rVV10": 2.037, "rev-vdW-DF2": 2.05, "PBEsol": 2.049}, "force_constant_eV_per_Å2": 12.6}], "strongest_left_out_for_their_coupling": ["antisymmetric Hf–O stretch of OH on two Hf", "symmetric Hf–O stretch of OH on two Hf", "Hf–O stretch of OH on two Hf"], "positions_Å": "Hf97 -3.62 9.28 13.55; O109 -1.55 8.93 14.15; O115 -5.19 6.40 14.84; O116 1.07 10.07 14.84; H118 -4.68 7.15 15.24; H119 1.59 10.83 15.24; O121 -3.91 8.69 15.47; H124 -3.13 8.65 16.02"}, "after_the_step": {"moving_atoms": "Hf₃SiH₅O₄", "modes_given": "19 of 39", "bands": [{"assignment": "O–H stretch of weakly hydrogen-bonded OH on two Hf", "at": "O115", "modes": 1, "harmonic_per_cm": {"r²SCAN+rVV10": 3599, "rev-vdW-DF2": 3440, "PBEsol": 3408}, "with_anharmonicity_per_cm": 3392, "harmonic_with_D_per_cm": 2621, "bond_Å": {"r²SCAN+rVV10": 0.973, "rev-vdW-DF2": 0.986, "PBEsol": 0.989}, "force_constant_eV_per_Å2": 44.6, "hydrogen_bond": "2.20 Å from H to O"}, {"assignment": "O–H stretch of hydrogen-bonded OH on two Hf", "at": "O116", "modes": 1, "harmonic_per_cm": {"r²SCAN+rVV10": 3231, "rev-vdW-DF2": 3054, "PBEsol": 2793}, "with_anharmonicity_per_cm": 2956, "harmonic_with_D_per_cm": 2356, "bond_Å": {"r²SCAN+rVV10": 0.991, "rev-vdW-DF2": 1.006, "PBEsol": 1.023}, "force_constant_eV_per_Å2": 36.4, "hydrogen_bond": "1.78 Å from H to O"}, {"assignment": "Si–H stretch of SiH on Hf and two O", "at": "Si127", "modes": 1, "harmonic_per_cm": {"r²SCAN+rVV10": 2196, "rev-vdW-DF2": 2120, "PBEsol": 2124}, "with_anharmonicity_per_cm": 2115, "harmonic_with_D_per_cm": 1582, "normal_intensity_km_per_mol": {"r²SCAN+rVV10": 53, "rev-vdW-DF2": 51, "PBEsol": 45}, "in_plane_intensity_km_per_mol": {"PBEsol": 25}, "bond_Å": {"r²SCAN+rVV10": 1.482, "rev-vdW-DF2": 1.494, "PBEsol": 1.497}, "force_constant_eV_per_Å2": 16.6}, {"assignment": "antisymmetric stretch of H on Hf and Si", "at": "H128", "share_percent": 63, "mixed_with": "symmetric stretch of H on Hf and Si (33%)", "modes": 1, "harmonic_per_cm": {"r²SCAN+rVV10": 1676, "rev-vdW-DF2": 1633, "PBEsol": 1639}, "harmonic_with_D_per_cm": 1197}, {"assignment": "antisymmetric stretch of H on Hf and Si", "at": "H130", "modes": 1, "harmonic_per_cm": {"r²SCAN+rVV10": 1482, "rev-vdW-DF2": 1438, "PBEsol": 1434}, "harmonic_with_D_per_cm": 1058}, {"assignment": "symmetric stretch of H on Hf and Si", "at": "H128 H130", "share_percent": 76, "mixed_with": "antisymmetric stretch of H on Hf and Si (16%)", "modes": 2, "harmonic_per_cm": {"r²SCAN+rVV10": 1340, "rev-vdW-DF2": 1302, "PBEsol": 1300}, "range_per_cm": [1324, 1352], "by_field_per_cm": {"normal": 1325, "in_plane": 1348}, "harmonic_with_D_per_cm": 964}, {"assignment": "bend of OH on two Hf", "at": "O116", "modes": 1, "harmonic_per_cm": {"r²SCAN+rVV10": 1044, "rev-vdW-DF2": 1039, "PBEsol": 1106}, "harmonic_with_D_per_cm": 761, "normal_intensity_km_per_mol": {"r²SCAN+rVV10": 1.7, "rev-vdW-DF2": 1.3, "PBEsol": 0.8}}, {"assignment": "wag of H on Hf and Si", "at": "H128 H130", "share_percent": 42, "mixed_with": "bend of SiH on Hf and two O (26%); bend of OH on two Hf (25%)", "modes": 1, "harmonic_per_cm": {"r²SCAN+rVV10": 919, "rev-vdW-DF2": 885, "PBEsol": 867}, "harmonic_with_D_per_cm": 675, "normal_intensity_km_per_mol": {"r²SCAN+rVV10": 0.1, "rev-vdW-DF2": 0.4, "PBEsol": 1.1}}, {"assignment": "bend of OH on two Hf", "at": "O115", "share_percent": 60, "mixed_with": "bend of SiH on Hf and two O (15%)", "modes": 1, "harmonic_per_cm": {"r²SCAN+rVV10": 915, "rev-vdW-DF2": 913, "PBEsol": 925}, "harmonic_with_D_per_cm": 670}, {"assignment": "Si–O stretch of O on Hf and Si", "at": "O121", "modes": 1, "harmonic_per_cm": {"r²SCAN+rVV10": 876, "rev-vdW-DF2": 840, "PBEsol": 847}, "harmonic_with_D_per_cm": 871, "bond_Å": {"r²SCAN+rVV10": 1.639, "rev-vdW-DF2": 1.655, "PBEsol": 1.652}, "force_constant_eV_per_Å2": 24.2}, {"assignment": "wag of H on Hf and Si", "at": "H128 H130", "share_percent": 44, "mixed_with": "bend of OH on two Hf (21%)", "modes": 1, "harmonic_per_cm": {"r²SCAN+rVV10": 862, "rev-vdW-DF2": 815, "PBEsol": 815}, "harmonic_with_D_per_cm": 629}, {"assignment": "bend of OH on two Hf", "at": "O116", "share_percent": 77, "modes": 1, "harmonic_per_cm": {"r²SCAN+rVV10": 845, "rev-vdW-DF2": 864, "PBEsol": 955}, "harmonic_with_D_per_cm": 613}, {"assignment": "O–Si stretch of SiH on Hf and two O", "at": "Si127", "share_percent": 56, "modes": 1, "harmonic_per_cm": {"r²SCAN+rVV10": 736, "rev-vdW-DF2": 692, "PBEsol": 714}, "harmonic_with_D_per_cm": 733, "bond_Å": {"r²SCAN+rVV10": 1.707, "rev-vdW-DF2": 1.735, "PBEsol": 1.717}, "force_constant_eV_per_Å2": 14.8}, {"assignment": "bend of SiH on Hf and two O", "at": "Si127", "share_percent": 27, "mixed_with": "antisymmetric Hf–O stretch of O on three Hf and Si (25%); wag of H on Hf and Si (17%)", "coupling_percent": 6, "modes": 1, "harmonic_per_cm": {"r²SCAN+rVV10": 672, "rev-vdW-DF2": 648, "PBEsol": 649}, "normal_intensity_km_per_mol": {"r²SCAN+rVV10": 0.3, "rev-vdW-DF2": 5.5, "PBEsol": 0.2}}, {"assignment": "bend of OH on two Hf", "at": "O115", "modes": 1, "harmonic_per_cm": {"r²SCAN+rVV10": 663, "rev-vdW-DF2": 674, "PBEsol": 694}, "harmonic_with_D_per_cm": 486}, {"assignment": "Hf–O stretch of O on Hf and Si", "at": "O121", "share_percent": 51, "modes": 1, "harmonic_per_cm": {"r²SCAN+rVV10": 616, "rev-vdW-DF2": 593, "PBEsol": 592}, "bond_Å": {"r²SCAN+rVV10": 2.029, "rev-vdW-DF2": 2.041, "PBEsol": 2.031}, "force_constant_eV_per_Å2": 11.4}, {"assignment": "antisymmetric Hf–O stretch of O on three Hf and Si", "at": "O109", "share_percent": 56, "coupling_percent": 6, "modes": 1, "harmonic_per_cm": {"r²SCAN+rVV10": 489, "rev-vdW-DF2": 475, "PBEsol": 475}, "harmonic_with_D_per_cm": 415, "bond_Å": {"r²SCAN+rVV10": 2.2, "rev-vdW-DF2": 2.202, "PBEsol": 2.202}, "force_constant_eV_per_Å2": 2.3}, {"assignment": "Hf–O stretch of O on Hf and Si", "at": "O121", "share_percent": 34, "mixed_with": "bend of SiH on Hf and two O (25%)", "coupling_percent": 5, "modes": 1, "harmonic_per_cm": {"r²SCAN+rVV10": 451, "rev-vdW-DF2": 426, "PBEsol": 433}, "harmonic_with_D_per_cm": 383, "bond_Å": {"r²SCAN+rVV10": 2.029, "rev-vdW-DF2": 2.041, "PBEsol": 2.031}, "force_constant_eV_per_Å2": 11.4}], "strongest_left_out_for_their_coupling": ["antisymmetric Hf–O stretch of OH on two Hf", "symmetric Hf–O stretch of OH on two Hf", "skeletal bend at Hf on six O", "antisymmetric Hf–O stretch of O on three Hf and Si"]}, "difference_spectrum": {"about": "r²SCAN+rVV10's harmonic spectrum of the moving groups alone, after the step less before, for a field along the normal, with Gaussian lines 20 cm⁻¹ wide at half height. These are its largest peaks above 1150 cm⁻¹ that come from the bands given, each as the km/mol of one line of the same height. A band that only shifts makes a loss beside a gain, though one of the two can be too low or too weak to be listed. Gases aren't included. Nor are any groups that were held, whose intensities can change by as much or more, as an adsorbate screens or turns them.", "peaks": [{"per_cm": 3809, "mostly": "O–H stretch of OH on Hf"}, {"per_cm": 3599, "mostly": "O–H stretch of weakly hydrogen-bonded OH on two Hf"}, {"per_cm": 3231, "mostly": "O–H stretch of hydrogen-bonded OH on two Hf"}, {"per_cm": 3110, "mostly": "O–H stretch of hydrogen-bonded OH on two Hf"}, {"per_cm": 2196, "gain": 53, "mostly": "Si–H stretch of SiH on Hf and two O"}, {"per_cm": 1676, "mostly": "antisymmetric stretch of H on Hf and Si"}, {"per_cm": 1482, "mostly": "antisymmetric stretch of H on Hf and Si"}, {"per_cm": 1324, "mostly": "symmetric stretch of H on Hf and Si"}], "held_groups": "By PBEsol's forces in fields of ±0.1 V/Å, and with each bond as a local mode, the held bonds' stretches' summed normal intensity goes from 62 to 59 km/mol for 3 O–H."}, "run_times": ["r²SCAN+rVV10 relaxation in VASP, after a rough warm-up in PBEsol, 3 runs (126 to 129 atoms): 1,582 to 7,788 s each on 32 vCPUs (AMD EPYC).", "r²SCAN+rVV10 force constants and dipole derivatives by finite differences in VASP, after a rough warm-up in PBEsol, 8 runs (126 to 129 atoms): 2,249 to 10,065 s each on 32 vCPUs (AMD EPYC).", "rev-vdW-DF2 relaxation in VASP, after a rough warm-up in PBEsol, 3 runs (126 to 129 atoms): 1,130 to 11,230 s each on 16 vCPUs (AMD EPYC).", "rev-vdW-DF2 force constants and dipole derivatives by finite differences in VASP, after a rough warm-up in PBEsol, 6 runs (126 to 129 atoms): 1,731 to 18,707 s each on 16 vCPUs (AMD EPYC, Intel Xeon).", "PBEsol relaxation in VASP, after a rough warm-up in PBEsol, 3 runs (126 to 129 atoms): 1,282 to 9,622 s each on 16 vCPUs (AMD EPYC).", "PBEsol force constants and dipole derivatives by finite differences in VASP, after a rough warm-up in PBEsol, 6 runs (126 to 129 atoms): 1,556 to 8,448 s each on 16 vCPUs (AMD EPYC).", "PBEsol Born charges by perturbation theory in VASP, after a rough warm-up in PBEsol, 2 runs (126 to 129 atoms): 14,161 to 16,264 s each on 16 vCPUs (AMD EPYC, Intel Xeon).", "PBEsol forces in two fields along the normal in VASP, after a rough warm-up in PBEsol, 2 runs (126 to 129 atoms): 695 to 870 s each on 16 vCPUs (AMD EPYC)."]}